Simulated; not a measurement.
{"formula": "TiS2", "space_group": "P-3m1", "property": "orbital make-up of the electronic states", "method": {"name": "r²SCAN+rVV10, with Löwdin's projections of the states", "program": "our DFT code", "known_error": "In our tests on 61 crystals, our DFT code and VASP agreed within 0.05 eV on a centre and 1 point on a share nine times in ten, but another choice of orbitals often changes a share by 10 to 60% of itself, and typically moves a centre by 0.1 eV, or by 0.3 for an early metal's d and 0.7 for a metal's p."}, "notes": ["Our DFT code projects the states on free atoms' orbitals, made orthogonal by Löwdin's method, and our own script averages over energy, so counts and shares are approximate.", "A shell's centre is the mean energy of the middle 80% of its filled states, over all its element's atoms, and its marks are the means around their 10% and 90% points. Its count includes its share of the bonds, so a formally empty shell has one too.", "Energies are from the valence-band top, and states are counted down to −17 eV. A shell may have gaps between its marks, so its centre is a mean and needn't be a level. Weight in a distant band can pull a mark far out, and the centre too.", "The shares of the highest filled and the lowest empty state are means over any states that are degenerate with them. Those within 0.3 eV can differ, since a flatter band nearby can outweigh that state.", "The rest of the states lies in shells that aren't named, such as most elements' outer s, or in no orbital, as between the atoms. Most metals' empty p shells aren't projected on, so their neighbours' counts and shares take in part of that weight."], "caution": "The crystal's structure or ground state is in some doubt; see the notes after the results.", "structure": {"cell": {"a": 3.411, "c": 5.74}, "sites": [["Ti", "1a", 0, 0, 0], ["S", "2d", "1/3", "2/3", 0.2448]], "relaxed_in": "r²SCAN+rVV10", "starting_structure": "a calculated one from the Alexandria database"}, "values": {"filled_shells": {"Ti 3d": {"electrons_per_atom": 2.6, "centre_eV": null, "lower_mark_eV": null, "upper_mark_eV": -1.7}, "S 3p": {"electrons_per_atom": 4.5, "centre_eV": -3.02, "lower_mark_eV": -4.8, "upper_mark_eV": -1.3}}, "shares_within_0.3_eV_of_the_valence_band_top_percent": {"S 3p": 92, "Ti 3d": 7, "the rest": 1}, "shares_within_0.3_eV_of_the_conduction_band_bottom_percent": {"Ti 3d": 79, "S 3p": 15, "the rest": 5}, "shares_of_the_highest_filled_state_percent": {"S 3p": 99, "the rest": 1}, "shares_of_the_lowest_empty_state_percent": {"Ti 3d": 83, "S 3p": 12, "the rest": 5}}, "ground_state": {"method": "r²SCAN+rVV10", "program": "our DFT code", "energy_above_hull_meV_per_atom": 0, "magnetic_order": "none"}, "notes_on_the_results": {"notes": ["Part of Ti 3d lies far down, among the s bands, which pull its lower mark down to −8.2 eV, and can pull its centre too, which comes out at −3.32 eV, so neither is given as a value.", "The remaining notes are on the crystal's structure and ground state.", "The crystal's relaxation began in space group C2/m with 6 atoms in the primitive cell, and ended within 0.03 Å of the higher symmetry of space group P-3m1.", "In r²SCAN+rVV10, a gap as narrow as this crystal's is often half the real one, or less."]}, "run_times": {"this_property": ["Our DFT code, r²SCAN+rVV10 single point with density of states (3 atoms, 500 k-points, 3,610-point k-mesh for the density of states): 9 s on 4 vCPUs (AMD EPYC)."]}}